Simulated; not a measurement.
{"formula": "Rh2PtZn", "space_group": "C2/m", "property": "band gap", "method": {"name": "HSE06, without phonons or spin–orbit coupling", "program": "dft", "known_error": "In our tests HSE06 closed several narrow gaps, of up to 0.3 eV, and an optical one of 0.75 eV. A zero can also be false where the real crystal has a lower symmetry."}, "structure": {"cell": {"a": 8.972, "b": 2.723, "c": 4.665, "beta": 100.72}, "sites": [["Rh", "4i", 0.2463, 0, 0.749], ["Pt", "2a", 0, 0, 0], ["Zn", "2d", 0, 0.5, 0.5]], "relaxed_in": "r²SCAN", "starting_structure": "a calculated one from the Alexandria database"}, "values": {"band_gap_eV": 0.0, "band_gap_with_spin_orbit_eV": null}, "ground_state": {"method": "r²SCAN", "program": "dft", "energy_above_hull_meV_per_atom": 82, "band_gap_eV": 0.0, "band_gap_with_spin_orbit_eV": 0.0, "magnetic_order": "none"}, "notes_on_the_results": {"notes": ["HSE06 with spin–orbit coupling wasn't run, since so plain a metal would have no gap with it either."]}, "run_times": {"this_property": ["HSE06 single point with band energies (4 atoms, 270 k-points, bands at 13 k-points): 13 s on 16 vCPUs (Intel Xeon)."]}}